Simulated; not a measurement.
{"formula": "U3Cu3Sb4", "space_group": "I-43d", "property": "a calculation that gave no result", "of": {"calculation": "small strains"}, "method": {"name": "small strains, for the crystal as relaxed in r²SCAN", "program": "The DFT code for the ground state"}, "notes": ["The remaining notes are on the crystal's structure and ground state.", "A partly filled 5f shell has several states in r²SCAN, and a calculation can end in one that is up to 0.1 eV per atom above the lowest, with another gap and another ranking of the magnetic orders. In our tests, r²SCAN's volumes for metals with moments on uranium ran from 4% too small to 7% too large.", "DFT can miss strong correlation in the 5f bands of uranium, so the real states at the Fermi level may be quite different.", "r²SCAN can give a metal moments that are too large, or that the real one lacks, and can choose the wrong order."], "caution": "The crystal's structure or ground state is in some doubt; see the notes after the results.", "structure": {"cell": {"a": 9.698}, "sites": [["U", "12a", 0.375, 0, 0.25], ["Cu", "12b", 0.875, 0, 0.25], ["Sb", "16c", 0.0806, 0.0806, 0.0806]], "relaxed_in": "r²SCAN", "starting_structure": "a calculated one from the Materials Project"}, "ground_state": {"method": "r²SCAN", "program": "dft", "energy_above_hull_meV_per_atom": 0, "magnetic_order": "antiferromagnetic", "kind_of_order_is_decided_in_this_method": false}, "notes_on_the_results": {"notes": ["A strained cell's electrons did not reach self-consistency.", "The remaining notes are on the crystal's structure and ground state.", "The ground state's moments on uranium are the spins alone, without the orbital moments that spin–orbit coupling brings. The real moments on uranium, and their order, may be quite different, and in many such metals they vanish.", "The magnetic order is undecided, since the lowest states are too close to rank with confidence.", "In its magnetic order, a distortion shifts atoms by up to 0.05 Å, which is averaged out in the structure that is given.", "The ground state's bands, in r²SCAN, touch or overlap only slightly, and that functional can close a real gap.", "Spin–orbit coupling takes the ground state's density of states at the Fermi level from 0.05 to 0.12 per eV per atom."]}, "run_times": {"this_calculation": ["r²SCAN relaxation in a fixed cell for the elastic constants, with its SCF unconverged, 27 runs (40 atoms, 75 k-points, spin-polarised): 36 min to 2.8 h each on 16 vCPUs, summing to 35 h.", "r²SCAN relaxation in a fixed cell for the elastic constants (40 atoms, 75 k-points, spin-polarised, 5 steps): 90 min on 16 vCPUs (Intel Xeon).", "Together these used 589 vCPU-hours."]}}